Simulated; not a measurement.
{"formula": "VPt8", "space_group": "I4/mmm", "property": "surface energy and work function", "of": {"face": "(1 0 0)", "termination": "Pt, with 2 Pt at 0.09 Å beneath it as cut"}, "method": {"name": "r²SCAN on a slab", "program": "dft", "known_error": "In our r²SCAN tests, work functions were 0.2 eV too low on average and up to 0.7 (37 faces of 16 crystals), and five elements' mean surface energies within 21% of measurement; compounds' are untested."}, "notes": ["The surface stress is rough: in our test on one face of a metal, it went from 0.8 to 1.9 N/m with the mesh and the thickness.", "The cut breaks 49.5 Pt–Pt (2.74 to 2.87 Å) and 6.2 V–Pt (2.73 Å) bonds per nm², for the two new faces together.", "The slab is bare and stoichiometric. A learned potential (PET-OMat) chose its cut and starting positions, from which r²SCAN relaxed it. A reconstruction may have been missed, and no other thickness was tried.", "The values leave out spin–orbit coupling."], "structure": {"cell": {"a": 8.335, "c": 3.878}, "sites": [["V", "2a", 0, 0, 0], ["Pt", "8h", 0.3395, 0.3395, 0], ["Pt", "8i", 0.3281, 0, 0]], "relaxed_in": "r²SCAN", "starting_structure": "a calculated one from the Materials Project", "slab": {"atoms": 27, "thickness_A": 12.5, "surface_cell": {"a": 3.88, "b": 8.33, "gamma": 90.0}}}, "values": {"surface_energy_J_per_m2": 2.2, "work_function_eV": 5.31, "tensile_surface_stress_averaged_over_directions_N_per_m": 3.2, "outer_atoms_move_out_from_slab_middle_A": {"Pt": -0.17}}, "ground_state": {"method": "r²SCAN", "program": "dft", "energy_above_hull_meV_per_atom": 0, "magnetic_order": "none"}, "run_times": {"this_property": ["The learned potential PET-OMat, first guess at the structure, which DFT may not use (9 atoms): 11 s on 4 vCPUs (AMD EPYC).", "The learned potential PET-OMat, screening and relaxations of candidate slabs, 3 runs (at most 112 atoms): from 31 s (1 face) to 2.4 min (12 faces) on 16 vCPUs (Intel Xeon), summing to 3.5 min.", "r²SCAN relaxation in a fixed cell, 3 runs (cell with vacuum, 4 steps): from 2.0 min (27 atoms, 50 k-points) to 2.8 min (27 atoms, 60 k-points) on 16 vCPUs (AMD EPYC), summing to 7.4 min.", "r²SCAN single point, 3 runs (cell with vacuum): from 80 s (27 atoms, 126 k-points) to 1.7 min (45 atoms, 49 k-points) on 16 vCPUs (AMD EPYC), summing to 4.5 min.", "r²SCAN single point, 3 runs (9 atoms): from 2.1 min (1,421 k-points) to 4.2 min (1,568 k-points) on 4 vCPUs (AMD EPYC), summing to 9.2 min.", "Together these used 4.7 vCPU-hours.", "These runs were for 3 cuts of its faces together."]}}